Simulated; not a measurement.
{"formula": "C8H4BrN2OTl", "space_group": "P2_1/c", "property": "band gap", "method": {"name": "HSE06, without phonons or spin–orbit coupling, but for the values that name the coupling", "program": "dft", "known_error": "In our tests on 150 semiconductors to which it gave 1 to 4 eV, HSE06 missed the measured gap by 0.3 eV on average, and was up to about 1 eV too narrow in ionic ones."}, "notes": ["HSE06's band edges were sought on its k-mesh, at points where the ground state's bands lie at or near their edges, and where its own levels pointed to a narrower gap. So a place that symmetry doesn't fix is usually taken from those bands, and is only rough.", "The change that spin–orbit coupling makes to the gap is from HSE06 made self-consistent with it.", "In our tests on five halides of Tl or Pb, HSE06's gap with the coupling was 0.4 to 1.0 eV narrower than the measured one.", "Coordinates of k are in the reciprocal axes of the conventional cell."], "structure": {"cell": {"a": 13.035, "b": 3.978, "c": 20.988, "beta": 126.64}, "sites": [["Tl", "4e", 0.1558, 0.2038, 0.1061], ["C", "4e", 0.149, 0.0195, 0.8176], ["C", "4e", 0.1638, 0.1951, 0.4286], ["C", "4e", 0.2052, 0.5941, 0.2826], ["C", "4e", 0.2208, 0.1942, 0.8898], ["C", "4e", 0.2326, 0.5231, 0.9957], ["C", "4e", 0.3345, 0.967, 0.8203], ["C", "4e", 0.3504, 0.2529, 0.9259], ["C", "4e", 0.4079, 0.1402, 0.8916], ["O", "4e", 0.0133, 0.2167, 0.4488], ["N", "4e", 0.0532, 0.1878, 0.9067], ["N", "4e", 0.2823, 0.7003, 0.0504], ["H", "4e", 0.0488, 0.531, 0.2895], ["H", "4e", 0.1484, 0.7334, 0.2273], ["H", "4e", 0.4074, 0.1154, 0.4823], ["H", "4e", 0.5083, 0.1846, 0.9196], ["Br", "4e", 0.4147, 0.6962, 0.2749]], "relaxed_in": "r²SCAN+rVV10", "starting_structure": "a measured one from the Crystallography Open Database"}, "values": {"band_gap_eV": 3.02, "gap_type": "indirect", "valence_top_at": "near k = (0, 0.25, 0)", "conduction_bottom_at": "zone-boundary point k = (0, 0, 0.5)", "least_direct_gap_eV": 3.12, "least_direct_gap_at": "Γ", "band_gap_with_spin_orbit_eV": 3.0, "least_direct_gap_with_spin_orbit_eV": 3.1}, "ground_state": {"method": "r²SCAN+rVV10", "program": "dft", "energy_above_hull_meV_per_atom": 451, "band_gap_eV": 2.24, "band_gap_with_spin_orbit_eV": 2.22, "magnetic_order": "none"}, "run_times": {"this_property": ["HSE06 single point with band energies, 2 runs (68 atoms): 31 s (6 k-points, bands at 3 k-points) and 40 s (10 k-points, bands at 8 k-points) on 32 vCPUs (AMD EPYC).", "HSE06+SOC single point with band energies (68 atoms, 6 k-points, bands at 3 k-points): 2.9 min on 32 vCPUs (AMD EPYC).", "Together these used 2.2 vCPU-hours."]}}